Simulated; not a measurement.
{"formula": "Sc7Al", "space_group": "Fm-3m", "property": "electric field gradients and quadrupole couplings", "method": {"name": "r²SCAN", "program": "dft", "known_error": "In our tests on 74 crystals, 83 quadrupole couplings of various elements lay typically 10% from the measured ones, and within 25% four times in five, though small ones can be far off."}, "notes": ["The gradients are for atoms at rest. Vzz is the tensor's principal value of largest size. A coupling is the size of eQVzz/h, for the isotope's tabulated quadrupole moment Q (Stone, IAEA, INDC(NDS)-0833, 2021). A site's number counts its element's sites in the structure's order."], "structure": {"cell": {"a": 9.093}, "sites": [["Sc", "4a", 0, 0, 0], ["Sc", "24d", 0, 0.25, 0.25], ["Al", "4b", 0.5, 0.5, 0.5]], "relaxed_in": "r²SCAN", "starting_structure": "a calculated one from the Alexandria database"}, "values": {"sites": {"Sc1": {"Vzz_1e21_V_per_m2": 0.0}, "Sc2": {"Vzz_1e21_V_per_m2": -1.24, "asymmetry": 0.07, "Vzz_axis": "along ⟨110⟩ (towards a neighbouring Sc)", "isotope": "45Sc", "quadrupole_coupling_size_MHz": 6.59, "highest_NQR_line_MHz": 1.41}, "Al": {"Vzz_1e21_V_per_m2": 0.0}}}, "ground_state": {"method": "r²SCAN", "program": "dft", "energy_above_hull_meV_per_atom": 110, "magnetic_order": "none"}, "run_times": {"this_property": ["r²SCAN single point with electric field gradients, 2 runs (8 atoms): 16 s (1,024 k-points) and 24 s (13×13×13 k-mesh) on 4 vCPUs (Intel Xeon)."]}}